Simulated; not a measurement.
{"formula": "HfSiO4", "space_group": "I4_1/amd", "property": "quasiparticle band gap", "method": {"name": "G₀W₀ from r²SCAN, without phonons or spin–orbit coupling, but for the values that name the coupling", "program": "dft", "known_error": "In our tests on 47 oxides of early transition metals, G₀W₀ from r²SCAN was nearly always too wide: by 0.3 eV on average against ten band gaps, and by 1.2 against 37 edges of absorption. With Ti, V or Cr that is probably partly because our basis is incomplete."}, "notes": ["For the gap with spin–orbit coupling, each band edge is moved as the coupling moves it in r²SCAN.", "Excitons absorb light below this gap: by some tens of meV in a covalent semiconductor, by up to several tenths of an eV in an oxide, and by 1 to 4 eV where molecular ions or separate groups, such as NO₂⁻ or VO₄³⁻, hold them.", "The DFT code gives the quasiparticle levels, and our own scripts extrapolate them in plane waves and k-points and interpolate them onto a denser mesh of k-points.", "Coordinates of k are in the reciprocal axes of the conventional cell."], "caution": "Some of these results are doubtful; see the notes after them.", "structure": {"origin_choice": 2, "cell": {"a": 6.582, "c": 5.971}, "sites": [["Hf", "4a", 0, 0.75, 0.125], ["Si", "4b", 0, 0.25, 0.375], ["O", "16h", 0, 0.0654, 0.1949]], "relaxed_in": "r²SCAN", "starting_structure": "a measured one from the Crystallography Open Database"}, "values": {"band_gap_eV": 8.22, "gap_type": "indirect", "valence_top_at": "Γ", "conduction_bottom_at": "zone-boundary point k = (0.5, 0.5, 0)", "least_direct_gap_eV": 8.59, "least_direct_gap_at": "near k = (0.3, 0.3, 0.37)", "numerical_error_eV": 0.09, "quasiparticle_weight_at_valence_top": 0.79, "quasiparticle_weight_at_conduction_bottom": 0.83, "gap_between_the_same_states_in_r²SCAN_eV": 6.02, "gap_between_the_same_states_with_bare_exchange_eV": 16.9, "band_gap_with_spin_orbit_eV": 8.21, "least_direct_gap_with_spin_orbit_eV": 8.59}, "measured": ["Measured on HfSiO4 (amorphous): band gap 6.0 eV."], "ground_state": {"method": "r²SCAN", "program": "dft", "energy_above_hull_meV_per_atom": 0, "band_gap_eV": 6.0, "band_gap_with_spin_orbit_eV": 5.99, "magnetic_order": "none"}, "notes_on_the_results": {"notes": ["In r²SCAN the conduction-band bottom is at a point near k = (0.53, 0.43, 0.47), where G₀W₀'s band is too near its own bottom to tell which is lower.", "On 64 k-points, with the screening and the empty bands cut off at 100 eV, G₀W₀'s gap is an unconverged 7.78 eV. Extrapolating the mesh, from 32 and 64 points, changes that by 0.00 eV. Extrapolating the basis, by runs with harder PAW files and cutoffs of up to 260 eV on a coarser mesh, and by a remainder that is fitted to higher cutoffs in small cells, changes it by +0.44 eV. The numerical error is about ±0.09 eV, mostly from the basis.", "Spin–orbit coupling changes r²SCAN's gap by under 0.02 eV."]}, "run_times": {"this_property": ["G₀W₀@r²SCAN quasiparticle energies with their ground state, 6 runs (12 atoms): from 17 s (4 k-points, 348 bands, 100 eV screening cutoff) to 14 min (4×4×4 k-mesh, 348 bands, 100 eV screening cutoff) on 4 vCPUs, summing to 25 min.", "r²SCAN+SOC single point with band energies (12 atoms, 4×4×4 k-mesh, with a search for the band edges): 59 s on 16 vCPUs (AMD EPYC).", "r²SCAN single point with band energies (12 atoms, 4×4×4 k-mesh, bands at 3 k-points): 5 s on 4 vCPUs (Intel Xeon).", "Together these used 1.9 vCPU-hours."]}}